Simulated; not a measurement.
{"formula": "Pd5AuGe", "space_group": "P4/mmm", "property": "electric field gradients and quadrupole couplings", "method": {"name": "r²SCAN", "program": "our DFT code", "known_error": "These runs use's own PAW data, which differ from the ground state's."}, "notes": ["The gradients are for atoms at rest. Vzz is the tensor's principal value of largest size. A coupling is the size of eQVzz/h, for the isotope's tabulated quadrupole moment Q (Stone, IAEA, INDC(NDS)-0833, 2021). A site's number counts its element's sites in the structure's order.", "Spin–orbit coupling is left out, which can move the gradients at and beside Au. In our tests it moved some heavy elements' by next to nothing, and Bi's in Bi₂Se₃ by over half."], "caution": "Some of these results are doubtful; see the notes after them.", "structure": {"cell": {"a": 3.985, "c": 6.999}, "sites": [["Pd", "1a", 0, 0, 0], ["Pd", "4i", 0, 0.5, 0.2897], ["Au", "1c", 0.5, 0.5, 0], ["Ge", "1b", 0, 0, 0.5]], "relaxed_in": "r²SCAN", "starting_structure": "a calculated one from the Alexandria database"}, "values": {"sites": {"Pd1": {"Vzz_1e21_V_per_m2": 0.49, "asymmetry": 0.0, "isotope": "105Pd", "quadrupole_coupling_size_MHz": 7.86, "highest_NQR_line_MHz": 2.36}, "Pd2": {"Vzz_1e21_V_per_m2": -3.45, "asymmetry": 0.31, "isotope": "105Pd", "quadrupole_coupling_size_MHz": 55.0, "highest_NQR_line_MHz": 16.2}, "Au": {"Vzz_1e21_V_per_m2": 2.61, "asymmetry": 0.0, "Vzz_axis": "along c", "isotope": "197Au", "quadrupole_coupling_size_MHz": 34.5, "highest_NQR_line_MHz": 17.3}, "Ge": {"Vzz_1e21_V_per_m2": null}}}, "ground_state": {"method": "r²SCAN", "program": "our DFT code", "energy_above_hull_meV_per_atom": 9, "magnetic_order": "none"}, "notes_on_the_results": {"notes": ["In 10²¹ V/m², Vzz comes out as +0.05 (asymmetry 0.00) at Ge. That isn't given as a value, since it changes much with the k-points.", "By Löwdin's projections in our DFT code, Au's d orbitals hold 9.70 electrons, and dxy + dx²−y² − (dxz + dyz)/2 − dz² is +0.01, with z along the axis of Vzz. These counts move charge from anions to cations, so they compare only between sites with like neighbours, and to about 0.03 electron. A positive imbalance makes Vzz more positive, but uneven p orbitals, which aren't counted, often outweigh it.", "The gradient at Pd1 and Pd2 is what is left of large parts that cancel. In our repeats of gradients over 0.3 × 10²¹ V/m² that passed our other checks, our DFT code's and VASP's sizes differed by over a quarter at 3 of 36 sites of Pd.", "The gradient at Au is less sure than the known error says. Those of linear gold(I) were 11 to 38% too small, and those of square-planar gold(III) up to 1.9 mm/s off, most of all where the measured one is near zero.", "At Pd1 and Pd2, a coarser mesh of k-points may change the gradient by up to a quarter, or by 0.04 × 10²¹ V/m² where it is small."]}, "run_times": {"this_property": ["Our DFT code, r²SCAN single point with electric field gradients (7 atoms, 3,584 k-points): 48 s on 4 vCPUs (Intel Xeon).", "Our DFT code, r²SCAN single point with electric field gradients on a coarser k-mesh as a check (7 atoms, 1,690 k-points): 42 s on 4 vCPUs (Intel Xeon).", "Our DFT code, r²SCAN single point (7 atoms, 810 k-points): 20 s on 4 vCPUs (AMD EPYC).", "Together these used 7.3 vCPU-minutes."]}}